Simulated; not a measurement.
{"material": "amorphous SiO₂/largely crystalline HfO₂ with an oxide layer of 50% Ga and 50% Lu", "family": "dipole layers between amorphous silica and largely crystalline hafnia", "design": {"dopant": "Ga", "codopant": "Lu", "share": 50}, "added_cations_1e14_per_cm2": {"Ga": 3.63, "Lu": 3.63}, "method": "Learned potentials made this structure. NEP89 quenched the two films, and PET-MAD relaxed them, and then, with every mass set to 25 u, melted the middle of the stack at 5000 K, held it at 3200 K for 4.5 ps, cooled it to 1400 K in 9 ps and then to 100 K, and relaxed it. r²SCAN at 500 eV (PAW, Γ point, dipole correction) then relaxed it for up to 12 steps, towards 0.12 eV/Å. Atoms tagged 0 stayed where the potentials put them, and those tagged 2 moved as one body. The undoped stacks' and crystalline oxides' values were calculated beforehand in the DFT code, with the same PAW files. A threshold shift is the vacuum step of a blank, which is the same stack with a layer of HfO₂, less this stack's.", "check_against_measurements": "This method missed its check: for six elements, differences between mean shifts were 0.32 V off, where 0.25 was allowed and predicting no change gives 0.44. That supports a large change's direction, and not its size. The other quantities are unchecked. No measured shift was compared for Ga. No measured shift was compared for Lu.", "limits": "There is no silicon channel, gate metal or fixed charge, and the layer was put at the interface by hand. The potentials have no explicit long-range electrostatics. PET-MAD's energies favour large dipoles more than r²SCAN's do, so it probably exaggerates differences between layers. The slab's free faces can set its gap. The melt's height is fixed by an assumed volume for each oxide, which the added thickness mostly repeats.", "note": "This is one small glass. Its step scatters from glass to glass by 0.6 to 1.2 V, depending on the layer, so only the mean of many is a prediction. A state's shares are as the DFT code divides it among the atoms, and another division would give other shares.", "zero_of_the_shifts": "The blank only adds HfO₂ to HfO₂, which should shift nothing, yet its vacuum step lies 0.26 ± 0.05 V from that of the stack with no layer, for an unknown cause. So the zero of these shifts is unsure by about that much, and those from the blank were mostly more negative than the measured ones.", "threshold_shift_of_all_cells_V": {"mean": 0.022, "standard_error": 0.071, "cells": 127, "mean_from_the_stack_with_no_layer": 0.288}, "r2SCAN": {"vacuum_step_hafnia_less_silica_eV": -1.613, "slab_gap_eV": 4.276, "highest_filled_state_shares": {"Si": 0.0, "O": 0.94, "Hf": 0.0, "Ga": 0.04, "Lu": 0.02}, "lowest_empty_state_shares": {"Si": 0.04, "O": 0.59, "Hf": 0.16, "Ga": 0.13, "Lu": 0.08}, "threshold_shift_V": -0.469, "largest_force_left_eV_per_angstrom": 0.059, "dopants": {"Ga": {"effective_coordination_number": 3.71, "oxygen_bond_angstrom": 1.842, "share_of_its_oxygens_on_Si": 0.58, "share_of_its_oxygens_on_Hf": 0.17}, "Lu": {"effective_coordination_number": 5.32, "oxygen_bond_angstrom": 2.206, "share_of_its_oxygens_on_Si": 0.24, "share_of_its_oxygens_on_Hf": 0.65}}, "Si_O_Si_bridges": 40, "oxygens_on_one_Si": 16, "O_O_bonds": 0}, "structure_from_the_learned_potentials": {"cell_angstrom": [10.5, 10.5, 29.0], "elements": "Si Si Si O O Si O Si O O O O O Si O Si O Si O O O Si O O Si O O O O O Si Si Si O Si Si O Si O O O O Si O Si O O O O O Si Si O O O Si Si O O O Si O O Si O O O O O O O O Hf O O O Hf O O O O O O O O O O O Hf Hf O O O O Hf O Hf Hf Hf Hf Hf O O O O Hf O Hf O Hf Hf O O O O Hf O O Hf O Hf Hf Hf O O Hf Hf O Hf Hf O O O O Hf O O O O O O O O O O Ga Lu Ga Lu Ga O O O O O O O Ga O Lu O O Lu O", "tags": "10000010011110101010001000001111110011000001101000111111111011110110100012221221221222211111122111212121121212221121112221122111221221211122122111111111111111111111", "positions_angstrom": [[3.753, 5.497, 11.821], [4.351, 6.326, 8.908], [2.448, 8.462, 8.059], [2.838, 4.144, 6.219], [7.627, 9.33, 5.362], [5.653, 1.527, 7.809], [5.093, 0.83, 9.134], [7.677, 0.293, 6.056], [6.146, 0.677, 6.489], [10.395, 3.577, 12.542], [7.602, 9.342, 17.77], [3.849, 6.346, 10.45], [5.077, 8.205, 16.125], [7.079, 5.138, 6.162], [8.952, 9.229, 12.218], [1.261, 4.443, 6.469], [9.399, 4.476, 10.214], [0.442, 7.311, 6.41], [4.378, 9.526, 10.869], [1.574, 8.473, 6.676], [0.241, 3.421, 5.668], [9.214, 2.897, 5.984], [7.467, 4.712, 12.241], [8.537, 1.519, 5.325], [8.112, 7.9, 5.992], [5.745, 7.101, 8.75], [7.882, 7.853, 7.612], [10.353, 6.924, 7.861], [1.174, 3.096, 10.245], [0.793, 8.182, 12.938], [0.405, 7.244, 9.379], [9.953, 7.93, 12.043], [8.527, 5.459, 11.218], [0.961, 5.888, 10.055], [7.291, 6.694, 8.602], [4.309, 4.074, 6.898], [4.443, 6.257, 13.059], [6.92, 4.453, 13.764], [3.362, 9.729, 8.407], [4.557, 2.524, 7.21], [8.149, 4.062, 5.6], [8.451, 0.153, 7.474], [8.473, 1.536, 8.342], [9.944, 7.989, 10.419], [3.848, 0.02, 9.724], [7.405, 5.312, 7.753], [1.517, 8.393, 9.342], [3.285, 7.091, 7.974], [7.002, 2.208, 8.412], [9.685, 7.836, 5.557], [4.58, 9.887, 12.451], [1.483, 0.523, 16.011], [7.785, 6.422, 10.121], [2.197, 5.233, 12.336], [2.514, 1.744, 15.583], [2.03, 8.612, 13.973], [1.646, 1.862, 11.188], [8.986, 1.142, 9.813], [0.525, 0.914, 11.85], [4.376, 4.826, 8.332], [1.375, 4.002, 12.95], [5.938, 9.266, 13.044], [2.356, 2.646, 12.535], [0.444, 4.395, 9.626], [0.984, 4.418, 8.089], [2.738, 1.033, 10.352], [4.693, 0.981, 12.61], [9.368, 2.627, 7.582], [10.208, 9.75, 18.008], [7.318, 6.586, 5.427], [1.026, 5.926, 5.831], [5.529, 4.662, 5.972], [3.918, 1.214, 18.451], [3.865, 6.427, 21.852], [6.353, 1.18, 23.611], [3.866, 9.926, 21.854], [6.713, 6.318, 19.579], [6.395, 6.427, 21.655], [1.148, 6.423, 21.676], [5.425, 6.392, 18.047], [6.352, 4.678, 23.609], [3.553, 1.173, 23.672], [2.868, 6.527, 17.938], [8.792, 8.174, 23.675], [1.107, 4.673, 23.632], [6.352, 8.183, 23.605], [9.122, 2.92, 21.86], [6.358, 5.601, 14.756], [6.548, 9.858, 19.541], [4.461, 6.467, 15.017], [2.125, 0.17, 17.517], [10.479, 1.249, 15.897], [8.114, 3.075, 17.62], [6.394, 9.934, 21.651], [2.404, 6.424, 23.255], [4.996, 10.006, 18.079], [9.319, 4.711, 18.324], [1.354, 3.006, 19.569], [10.24, 1.172, 22.155], [1.152, 10.09, 19.45], [7.645, 9.925, 23.239], [2.561, 1.154, 19.865], [1.149, 9.925, 21.674], [5.356, 4.619, 20.029], [5.264, 1.195, 20.016], [2.404, 2.922, 23.255], [3.234, 9.327, 13.164], [10.237, 4.671, 22.157], [5.723, 3.273, 13.911], [7.645, 6.424, 23.242], [2.404, 9.924, 23.256], [9.122, 9.922, 21.858], [5.242, 8.132, 19.926], [2.646, 7.373, 14.798], [6.397, 2.923, 21.652], [4.203, 8.033, 18.128], [0.062, 6.47, 18.157], [7.711, 1.04, 19.357], [7.645, 2.921, 23.241], [3.552, 8.174, 23.671], [4.984, 4.676, 22.136], [2.05, 3.561, 16.225], [9.19, 8.051, 18.483], [1.149, 2.918, 21.673], [3.868, 2.925, 21.856], [1.54, 6.626, 19.506], [6.738, 2.843, 19.522], [8.101, 6.347, 18.004], [4.982, 8.178, 22.133], [4.985, 1.176, 22.135], [2.438, 4.783, 19.807], [1.108, 8.175, 23.632], [8.791, 4.671, 23.673], [0.054, 8.225, 20.046], [10.238, 8.174, 22.157], [10.4, 4.5, 20.014], [0.036, 1.325, 19.872], [2.538, 8.517, 19.359], [1.109, 1.176, 23.632], [8.795, 1.17, 23.674], [7.832, 4.551, 19.755], [9.122, 6.424, 21.863], [3.551, 4.676, 23.67], [7.957, 9.061, 15.038], [3.698, 4.756, 16.01], [7.626, 9.807, 13.452], [9.625, 2.348, 14.042], [4.486, 2.707, 12.629], [6.525, 2.83, 16.062], [6.581, 9.394, 16.155], [8.341, 1.024, 12.974], [9.333, 6.439, 12.284], [7.801, 8.134, 19.94], [2.859, 2.928, 18.055], [0.502, 3.646, 17.609], [1.466, 9.749, 15.022], [4.455, 4.074, 11.498], [9.296, 0.493, 11.433], [5.393, 2.788, 17.939], [8.806, 0.821, 17.466], [8.077, 3.638, 14.655], [6.932, 0.839, 16.155], [4.049, 4.757, 18.368], [1.17, 4.081, 14.56]]}, "structure_after_r2SCAN": {"cell_angstrom": [10.5, 10.5, 29.0], "elements": "Si Si Si O O Si O Si O O O O O Si O Si O Si O O O Si O O Si O O O O O Si Si Si O Si Si O Si O O O O Si O Si O O O O O Si Si O O O Si Si O O O Si O O Si O O O O O O O O Hf O O O Hf O O O O O O O O O O O Hf Hf O O O O Hf O Hf Hf Hf Hf Hf O O O O Hf O Hf O Hf Hf O O O O Hf O O Hf O Hf Hf Hf O O Hf Hf O Hf Hf O O O O Hf O O O O O O O O O O Ga Lu Ga Lu Ga O O O O O O O Ga O Lu O O Lu O", "tags": "10000010011110101010001000001111110011000001101000111111111011110110100012221221221222211111122111212121121212221121112221122111221221211122122111111111111111111111", "positions_angstrom": [[3.776, 5.468, 11.768], [4.351, 6.326, 8.908], [2.448, 8.462, 8.059], [2.838, 4.144, 6.219], [7.627, 9.33, 5.362], [5.653, 1.527, 7.809], [5.063, 0.871, 9.145], [7.677, 0.293, 6.056], [6.146, 0.677, 6.489], [10.376, 3.682, 12.412], [7.624, 9.283, 17.597], [3.836, 6.363, 10.435], [5.087, 8.151, 15.966], [7.079, 5.138, 6.162], [8.942, 9.185, 12.175], [1.261, 4.443, 6.469], [9.352, 4.444, 10.118], [0.442, 7.311, 6.41], [4.42, 9.517, 10.836], [1.574, 8.473, 6.676], [0.241, 3.421, 5.668], [9.214, 2.897, 5.984], [7.443, 4.674, 12.139], [8.537, 1.519, 5.325], [8.112, 7.9, 5.992], [5.745, 7.101, 8.75], [7.882, 7.853, 7.612], [10.353, 6.924, 7.861], [1.141, 3.04, 10.175], [0.786, 8.103, 12.869], [0.411, 7.217, 9.375], [9.934, 7.881, 11.998], [8.524, 5.425, 11.161], [0.923, 5.852, 10.072], [7.291, 6.694, 8.602], [4.309, 4.074, 6.898], [4.531, 6.188, 12.987], [6.947, 4.404, 13.666], [3.362, 9.729, 8.407], [4.557, 2.524, 7.21], [8.149, 4.062, 5.6], [8.451, 0.153, 7.474], [8.473, 1.536, 8.342], [9.928, 7.978, 10.379], [3.841, 0.016, 9.722], [7.405, 5.312, 7.753], [1.534, 8.357, 9.353], [3.285, 7.091, 7.974], [7.002, 2.208, 8.412], [9.685, 7.836, 5.557], [4.557, 9.853, 12.427], [1.504, 0.449, 15.85], [7.791, 6.434, 10.109], [2.228, 5.261, 12.315], [2.53, 1.654, 15.376], [2.032, 8.498, 13.892], [1.606, 1.851, 11.17], [9.018, 1.142, 9.797], [0.455, 0.981, 11.909], [4.376, 4.826, 8.332], [1.357, 4.046, 12.866], [5.921, 9.275, 13.051], [2.318, 2.674, 12.469], [0.414, 4.366, 9.6], [0.984, 4.418, 8.089], [2.677, 0.956, 10.371], [4.578, 0.948, 12.613], [9.368, 2.627, 7.582], [10.23, 9.71, 17.83], [7.318, 6.586, 5.427], [1.026, 5.926, 5.831], [5.529, 4.662, 5.972], [3.962, 1.15, 18.29], [3.937, 6.376, 21.657], [6.424, 1.13, 23.416], [3.937, 9.876, 21.659], [6.758, 6.266, 19.378], [6.466, 6.377, 21.46], [1.219, 6.372, 21.481], [5.462, 6.339, 17.847], [6.423, 4.628, 23.414], [3.625, 1.123, 23.477], [2.905, 6.472, 17.738], [8.864, 8.124, 23.48], [1.179, 4.623, 23.437], [6.424, 8.133, 23.41], [9.193, 2.87, 21.665], [6.395, 5.515, 14.703], [6.597, 9.806, 19.359], [4.488, 6.378, 14.936], [2.15, 0.126, 17.353], [10.51, 1.191, 15.729], [8.136, 3.007, 17.447], [6.466, 9.884, 21.456], [2.476, 6.374, 23.06], [5.028, 9.946, 17.905], [9.355, 4.656, 18.132], [1.388, 2.949, 19.383], [10.311, 1.121, 21.96], [1.192, 10.031, 19.265], [7.717, 9.875, 23.044], [2.618, 1.083, 19.7], [1.22, 9.875, 21.479], [5.416, 4.565, 19.833], [5.323, 1.145, 19.831], [2.475, 2.872, 23.06], [3.22, 9.227, 13.081], [10.308, 4.621, 21.962], [5.745, 3.231, 13.773], [7.717, 6.374, 23.047], [2.476, 9.874, 23.061], [9.193, 9.872, 21.663], [5.298, 8.071, 19.74], [2.657, 7.253, 14.696], [6.468, 2.873, 21.457], [4.233, 7.98, 17.966], [0.103, 6.407, 17.951], [7.76, 0.978, 19.166], [7.716, 2.871, 23.046], [3.624, 8.124, 23.476], [5.055, 4.626, 21.941], [2.074, 3.455, 16.067], [9.233, 7.992, 18.285], [1.221, 2.868, 21.478], [3.939, 2.875, 21.661], [1.574, 6.561, 19.297], [6.797, 2.79, 19.329], [8.138, 6.292, 17.813], [5.054, 8.128, 21.938], [5.056, 1.126, 21.94], [2.483, 4.724, 19.61], [1.18, 8.125, 23.437], [8.863, 4.621, 23.478], [0.103, 8.162, 19.845], [10.309, 8.124, 21.962], [10.451, 4.462, 19.82], [0.09, 1.275, 19.692], [2.574, 8.463, 19.173], [1.18, 1.125, 23.437], [8.866, 1.12, 23.479], [7.888, 4.5, 19.565], [9.194, 6.373, 21.668], [3.623, 4.625, 23.475], [8.011, 9.005, 14.948], [3.728, 4.63, 15.847], [7.626, 9.796, 13.398], [9.694, 2.315, 13.86], [4.478, 2.679, 12.527], [6.527, 2.77, 15.896], [6.575, 9.329, 16.001], [8.304, 0.999, 12.89], [9.321, 6.394, 12.239], [7.859, 8.078, 19.752], [2.885, 2.845, 17.882], [0.525, 3.569, 17.438], [1.461, 9.625, 14.94], [4.417, 4.032, 11.388], [9.28, 0.423, 11.387], [5.415, 2.733, 17.768], [8.815, 0.749, 17.258], [8.116, 3.567, 14.51], [6.913, 0.77, 15.985], [4.085, 4.686, 18.181], [1.119, 4.036, 14.47]]}, "run_times": ["melt and quench of 2 cells with the learned potential PET-MAD, 64 runs (164 atoms): 2,019 to 6,539 s each on 4 vCPUs (AMD EPYC, Intel Xeon).", "r²SCAN relaxation, 128 runs (164 atoms): 152 to 1,283 s each on 16 vCPUs (AMD EPYC, Intel Xeon).", "HSE06 single point, 3 runs (164 atoms): 629 to 732 s each on 16 vCPUs (AMD EPYC)."]}